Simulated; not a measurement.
{"formula": "V2W2Mo3", "space_group": "C2/m", "property": "optical response and colour of a metal", "method": {"name": "r²SCAN", "program": "dft", "known_error": "In our tests on 21 metals, its reflectance near 633 nm missed the measured one by 4 percentage points in the median, but by 19 to 28 in copper, TiN and AuAl₂, and in an earlier test by 38 in VN."}, "notes": ["The spectrum is that of independent particles, without local fields or spin–orbit coupling. The free electrons' damping isn't calculated, but taken as 0.1 eV. The transitions between bands are smeared by 0.1 eV, and their lifetimes, which would smooth peaks and dips, are left out.", "A reflectance is a flat surface's at normal incidence, and the colour is that of its mirror reflection in daylight. They and ε are means over polarisations. The film is free-standing and has that mean ε, and the sunlight is AM1.5G. The sphere is far smaller than the wavelength, and a value for a range is a mean over photon energy.", "The lowest plasmon is taken as the first energy at which ε₁ rises through zero with an ε₂ under 2, or under 5 if that zero is sharp. The strongest peak of energy loss can lie far higher. Over 8 eV ε₁ often grazes zero, so the plasmon can be many eV wide, and another zero could have counted. Its energy hasn't been tested against measurement."], "structure": {"cell": {"a": 9.847, "b": 3.107, "c": 6.919, "beta": 97.68}, "sites": [["V", "4i", 0.1433, 0, 0.4288], ["W", "4i", 0.4284, 0, 0.2915], ["Mo", "2a", 0, 0, 0], ["Mo", "4i", 0.286, 0, 0.8531]], "relaxed_in": "r²SCAN", "starting_structure": "a calculated one from the Alexandria database"}, "values": {"unscreened_plasma_energy_of_free_electrons_eV": 6.68, "least_unscreened_plasma_energy_over_polarisations_eV": 6.43, "polarisation_of_plasmon_and_onset": "none, as they are those of the mean ε", "lowest_plasmon_eV": 10.98, "interband_onset_eV": null, "reflectance_percent": {"450 nm": 57, "550 nm": 57, "633 nm": 60, "650 nm": 61}, "permittivity_at_633_nm": {"ε1": -2.1, "ε2": 28}, "interband_ε2": {"0.5 eV": 58, "0.75 eV": 43, "1 eV": 41, "1.25 eV": 37, "1.5 eV": 33, "2 eV": 27, "3 eV": 21, "5 eV": 20}, "plasmonic_quality_−ε1/ε2_at_633_nm": 0.07, "colour_CIELAB": {"L*": 81, "a*": 1, "b*": 1, "C*": 2}, "sunlight_absorbed_by_an_opaque_piece_percent": 35, "daylight_through_a_10_nm_film_percent": 16, "width_of_hyperbolic_range_eV": 0.0, "absorption_of_a_small_sphere_in_water_um2_per_um3": {"400 to 700 nm": 10, "700 to 1350 nm": 3.8}, "mean_interband_ε2_from_800_to_2500_nm": 40}, "ground_state": {"method": "r²SCAN", "program": "dft", "energy_above_hull_meV_per_atom": 26, "magnetic_order": "none"}, "notes_on_the_results": {"notes": ["The free electrons' plasma energy is 6.68 eV (7.1 along b, 6.5 perpendicular to the ab plane and 6.4 along a). The mean ε₁ first rises through zero at 2.21 eV, but with an ε₂ of 26 that is too damped to count as a plasmon. The lowest zero that is sharp, or has little loss, is the plasmon at 10.98 eV.", "The mean ε₂ of the transitions between bands is already over 1 at 0.3 eV, the lowest energy that is looked at, so no onset is given. A clear window, in which it stays under 1 just above the plasmon, is looked for only where the plasmon lies under 5 eV.", "The absorption of a small sphere of it in water has no strong, clear peak between 0.5 and 5 eV, but rises to 25 μm² per μm³ by 5 eV. The sphere's plasmon needs ε₁ near −3.5 and a small ε₂.", "From 2.15 eV to 2.66 eV, ε₁ is negative for one polarisation and positive for another, and that is the widest of several such stretches. But to count as hyperbolic it has to be larger in size than ε₂ in both, and no such range is 0.05 eV wide. Within that stretch it comes nearest at 2.54 eV, where ε is −0.98 + 25i at 35° from c and 0.99 + 25i at 43° from a.", "The remaining notes are on the crystal's structure and ground state.", "Another structure of this formula, one from Alexandria in space group C2/m too but with its atoms arranged differently, lies 13 meV per atom below the crystal."]}, "run_times": {"this_property": ["r²SCAN single point with independent-particle optics (7 atoms, 588 k-points, 118 bands, k·p interpolation between the k-points): 5.3 min on 4 vCPUs (Intel Xeon)."]}}